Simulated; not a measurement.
{"formula": "LiBO2", "space_group": "I-42d", "property": "point defect", "of": {"defect": "F on O's site"}, "method": {"name": "r²SCAN supercell at one k-point, searched from several starting structures in PBEsol, corrected for its size, and set against HSE06's band edges", "program": "VASP 6.6.1, with our DFT code for the band edges and the permittivity, and pydefect 0.10.1 for the correction"}, "notes": ["Charges from +1 to −1 were calculated, in a supercell of 128 atoms whose images lie 10.6 Å apart. There, at one mean-value k-point, away from Γ, VASP relaxed ten defect structures with PBEsol, and then, with r²SCAN, the best at each charge that the defect held. A relaxation stops, often at its first step in the second functional, once it is predicted to gain under 4 meV more in the first or 8 meV in the second, and that gain is counted. One that runs out of steps may have up to 50 meV left. The size correction (after Kumagai and Oba) uses a static permittivity of 6.5 to 9.9 by axis.", "The remaining notes are on the crystal's structure and ground state.", "The measured crystal that matches it was made under high pressure, and may be only metastable at normal pressure.", "The gap in r²SCAN is typically 20 to 30% too narrow, by our tests."], "caution": "Some of these results are doubtful; see the notes after them.", "values": {"host_band_gap_eV": 9.21, "stable_charges": [1, -1], "further_charges_may_be_stable": true, "transition_levels": [{"charges": "+1/-1", "above_valence_band_eV": 6.69, "below_conduction_band_eV": 2.52}], "formation_energy_with_fermi_level_at_valence_band_top_eV": {"+1": -2.91, "0": 3.87, "-1": 10.47}, "formation_energy_with_fermi_level_in_mid_gap_eV": 1.7, "growth_for_these_energies": {"favours_the_defect": "most", "chemical_potentials_from_elements_at_0_K_eV": {"F": -4.81, "O": -4.28}, "in_equilibrium_with": ["solid B₆O from the Materials Project", "solid LiF from the Materials Project", "solid Li₃B₇O₁₂ from the Materials Project"]}, "capture_of_a_carrier": {"charge_before": -1, "captures": "hole", "zero_phonon_line_eV": 6.6, "relaxation_energy_eV": 3.3, "mean_phonon_energy_meV": 96, "huang_rhys_factor": null, "classical_barrier_to_nonradiative_capture_eV": 0.83, "emission_peak_if_radiative_eV": 3.3, "emission_width_at_300_K_eV": 1.36}}, "structure": {"cell": {"a": 4.177, "c": 6.535}, "sites": [["Li", "4a", 0, 0, 0], ["B", "4b", 0, 0, 0.5], ["O", "8d", 0.3412, 0.25, 0.125]], "relaxed_in": "r²SCAN", "starting_structure": "a measured one from the Crystallography Open Database"}, "ground_state": {"method": "r²SCAN", "program": "our DFT code", "energy_above_hull_meV_per_atom": 0, "magnetic_order": "none"}, "notes_on_the_results": {"notes": ["Aligned by the mean electrostatic potential, HSE06's valence-band top lies 0.90 eV below r²SCAN's, and its conduction-band bottom 0.20 eV above r²SCAN's, whose gap is 8.11 eV with the supercell's settings. Unless it is said below, a deep level stays put while those edges move, so its depth changes by that edge's shift.", "The level (+1/−1) takes more than one electron at once, but there the charge 0 lies 0.09 eV higher, so near that a negative U isn't shown.", "At a charge of +1, it has 2 B at 1.70 to 1.81 Å and 2 Li at 1.97 Å, where O had 2 B at 1.48 Å and 2 Li at 1.95 Å. At a charge of −1, it has 1 B at 1.49 Å and 2 Li at 1.87 to 1.90 Å, where O had 2 B at 1.48 Å and 2 Li at 1.95 Å (of which 1 B is now 2.55 Å away), and lies 0.3 Å off the site, and 2 B atoms have moved 0.7 to 0.8 Å off their sites.", "At a charge of −1 the defect can capture a hole from the valence-band top, which frees 6.60 eV. The atoms then move, by 5.7 amu^½ Å in mass-weighted distance, and give 3.30 eV to phonons, so the emission peaks at 3.30 eV. Of that relaxation, 0.39 eV is the correction for the cell's size, mostly for the ions' polarisation beyond it. The motion and its forces are only those within the cell. By the forces that set off that motion, the phonons' mean energy is 96 meV, and so the Huang–Rhys factor is 34. That makes the band 1.32 eV wide at half its height in the cold, and 1.36 eV at 300 K. The two states' parabolas cross 0.83 eV up, which is the classical barrier to capture without light. Any error in HSE06's gap passes into these energies. This capture is at the level (0/−1), 6.60 eV above the valence-band top and 2.61 eV below the conduction-band bottom. That isn't among the levels above, since the state at a charge of 0 misses being stable by 0.09 eV where it comes nearest. In that state, with one unpaired electron and 56% of the atoms' spin on one B, it has 1 B at 1.48 Å and 2 Li at 1.90 Å, where O had 2 B at 1.48 Å and 2 Li at 1.95 Å (of which 1 B is now 2.50 Å away), and lies 0.3 Å off the site, and one B atom has moved 0.7 Å away from the defect's site. Stiff modes rule the phonons' mean energy, and far softer ones the atoms' motion, so that Huang–Rhys factor can't be trusted. The hole is taken from its band's edge, though by this method it first traps itself in this crystal, by 0.89 eV, which would lower the zero-phonon line by as much. In our tests in GaN, this method's emission peaks were 0.15 to 0.9 eV too low.", "F₂ and O₂ are taken as no richer than at 1000 K and 1 bar, and all else is at 0 K. With the Fermi level less than 2.91 eV above the valence-band top its energy is below zero, so it would form until it had pushed the Fermi level back.", "Only the nearest neighbours are listed, so longer bonds may be left out. HSE06 often makes so wide a gap too narrow, by a few tenths of an eV or, in the widest, by over 2 eV, so levels may lie further from one edge or both than is given, and one just inside the true gap may be missed. The edges' error also passes into the formation energies of charged states, and of those with a shallow or localised carrier."], "on_the_method": {"known_error": "Twenty donors' levels were 0.15 eV from measured ones on average, but the seven deeper than 0.1 eV were 0.4 off and the worst 1.4; formation energies were 0.5 eV off for Schottky and Frenkel pairs, nearly all in halides, and a like calculation of neutral oxygen vacancies was 0.8 eV off."}}, "run_times": {"this_property": ["Our DFT code, r²SCAN single point (8 atoms, 144 k-points): 5 s on 4 vCPUs (AMD EPYC).", "Our DFT code, HSE06 single point with band energies (8 atoms, 5×5×5 k-mesh, bands at 3 k-points): 12 s on 16 vCPUs (AMD EPYC).", "Our DFT code, r²SCAN single point with band energies (8 atoms, 7×7×7 k-mesh, bands at 4 k-points): 5 s on 4 vCPUs (AMD EPYC).", "Our DFT code, r²SCAN DFPT Γ-point phonons, permittivity and Born charges with their ground state (8 atoms, 144 k-points, further k-points of its own for the field's response): 16 s on 4 vCPUs (AMD EPYC).", "pydefect, finite-size charge corrections, 10 runs: 2 to 3 s each on 4 vCPUs (AMD EPYC), summing to 27 s.", "Its runs, timed or not, include those on the perfect crystal, and any on an element, but not those behind its hull of competing phases."]}}